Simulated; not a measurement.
{"formula": "SrMgSbI", "space_group": "R-3m", "property": "Bader charges", "method": {"name": "r²SCAN+rVV10, with Bader's analysis of the density", "program": "our DFT code", "known_error": "In our tests on over 100 crystals, our DFT code's and VASP's mean charges of an element differed by 0.01 e in the median, and by about 0.3 e at most, in perchlorates, where our DFT code's match a calculation with all the electrons."}, "notes": ["A Bader charge is not an oxidation state: in a salt it's usually smaller, and in an alloy it also counts how the atoms share the space.", "Our own script averages the atoms' charges, and gives any maximum of the density on a bond between two like atoms of a non-metal or metalloid to those atoms.", "The values leave out spin–orbit coupling.", "The remaining notes are on the crystal's structure and ground state.", "The gap in r²SCAN+rVV10 is typically 20 to 30% too narrow, by our tests.", "With spin–orbit coupling a gap in r²SCAN+rVV10 is usually too narrow, so it needn't be nearer the real one than the gap without."], "values": {"mean_charges_e": {"Sr": 1.49, "Mg": 1.56, "Sb": -2.27, "I": -0.78}, "mean_basin_volumes_Å3": {"Sr": 20.7, "Mg": 7.7, "Sb": 57.1, "I": 55.9}}, "structure": {"cell": {"a": 4.714, "c": 44.465}, "sites": [["Sr", "6c", 0, 0, 0.0882], ["Mg", "6c", 0, 0, 0.3109], ["Sb", "6c", 0, 0, 0.376], ["I", "6c", 0, 0, 0.2044]], "relaxed_in": "r²SCAN+rVV10", "starting_structure": "a calculated one from the Alexandria database"}, "ground_state": {"method": "r²SCAN+rVV10", "program": "our DFT code", "energy_above_hull_meV_per_atom": 8, "magnetic_order": "none"}, "run_times": {"this_property": ["Our DFT code, r²SCAN+rVV10 single point with Bader charges (8 atoms, 128 k-points): 39 s on 4 vCPUs (Intel Xeon)."]}}